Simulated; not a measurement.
{"material": "amorphous Hf₀.₈Y₀.₂O₁.₉ on GaN", "family": "amorphous insulators on GaN and silicon carbide", "design": {"channel": "GaN", "host": "Hf", "guest": "Y", "share": 0.2, "nitrogen": 0}, "what": "one periodic stack of amorphous Hf₀.₈Y₀.₂O₁.₉ and GaN(0001), with two interfaces", "formula": "Ga120Hf32Y8H18N120O85", "method": "Quenched from the melt with the learned potential PET-MAD, and partly relaxed in r²SCAN with the channel's inner planes held. The barriers use this stack's line-up, HSE06 edges for the channel, and dielectric-dependent PBE0 edges for the vibrating glass. The channel is two mirrored halves, whose backs are capped with hydrogen and face each other across a gap.", "check_against_measurements": {"summary": "Barriers for holes were compared with 18 photoemission values from three groups, mostly of simple oxides on GaN. A change of insulator within one group's values was 0.63 eV off, against 1.03 eV for predicting no change, but among the metal oxides alone it was hardly better than predicting no change. Barriers for electrons failed the same check (1.6 eV off, no better than no change), and oxynitrides, the interface's own dipole and the other properties are unchecked.", "properties": {"barrier for holes": {"bar": "missed, with an error in a change of 0.63 eV, where 0.5 was allowed and predicting no change gives 1.03", "least_change_taken_as_resolved": "0.65 eV"}}, "failed": {"barrier for electrons": "an error in a change of 1.63 eV, against a bar of 0.50 and 1.60 for predicting no change"}}, "known_limit": "Against 12 measured cases on GaN and SiC, ten of this method's conduction edges were within about 0.8 eV, as often high as low. MgO's was about 3 eV too low, and that of an oxide of Al and Ti 1.5 eV too high. So a change in the barrier for electrons between insulators was no better than predicting none.", "caveats": ["By our own rule, a cell is partly crystallised if its cations' strongest Bragg peak is over half a perfect crystal's. Glassy ones have 0.15 to 0.4 of it, and some lie between.", "The hybrid's gaps of these glasses can miss those of real films by about 2 eV either way. Silica's is 9.9 eV against a measured 8.9 (Afanas'ev and Stesmans, 2000), and MgO's barriers on GaN are 2.3 eV for holes and 0.1 for electrons, against a measured 1.2 and 2.8 (Supardan and colleagues, 2019)."], "against_photoemission": "This very pair wasn't compared. In the check's HfO₂ on GaN, the barrier for holes is 0.31 eV above the median of 2 series of measurements (whose values span 1.3 eV). This design may miss by another amount.", "quench_ps": 13.8, "partly_crystallised": false, "strongest_bragg_peak_of_the_cations": 0.416, "barriers_ev": {"electrons": 1.686, "holes": 1.435}, "r2scan_gap_at_one_k_point_ev": 2.294, "largest_force_left_ev_angstrom": 0.102, "structure_from_learned_potential": {"lattice_angstrom": [[9.567, 5.524, 0.0], [-9.567, 5.524, 0.0], [0.0, 0.0, 47.349]], "sites_fractional": [["Ga", 0.9961, 0.5018, 0.5947], ["Ga", 0.1595, 0.8301, 0.5919], ["Ga", 0.9989, 0.9994, 0.5917], ["Ga", 0.1623, 0.3423, 0.5917], ["Ga", 0.3359, 0.6703, 0.591], ["Ga", 0.3314, 0.1643, 0.5937], ["Ga", 0.4985, 0.5015, 0.594], ["Ga", 0.6702, 0.8414, 0.5941], ["Ga", 0.4937, 0.9988, 0.5931], ["Ga", 0.6655, 0.3343, 0.5912], ["Ga", 0.8299, 0.6681, 0.5911], ["Ga", 0.8311, 0.1692, 0.5909], ["N", 0.1655, 0.6671, 0.5793], ["N", 0.3274, 0.9981, 0.5791], ["N", 0.1662, 0.1714, 0.5806], ["N", 0.3352, 0.5029, 0.5785], ["N", 0.5026, 0.8381, 0.5793], ["N", 0.4958, 0.3331, 0.5797], ["N", 0.6625, 0.6698, 0.5797], ["N", 0.8345, 0.003, 0.5785], ["N", 0.6609, 0.1644, 0.5787], ["N", 0.8325, 0.5021, 0.5787], ["N", 0.9972, 0.8335, 0.578], ["N", 0.9952, 0.3373, 0.5784], ["Ga", 0.1661, 0.6663, 0.538], ["Ga", 0.3328, 1.0, 0.5378], ["Ga", 0.167, 0.1675, 0.5384], ["Ga", 0.3343, 0.5004, 0.5376], ["Ga", 0.501, 0.8345, 0.5379], ["Ga", 0.4992, 0.3335, 0.5381], ["Ga", 0.6655, 0.6671, 0.5382], ["Ga", 0.8332, 0.9999, 0.5376], ["Ga", 0.6657, 0.1661, 0.5376], ["Ga", 0.8342, 0.5003, 0.5377], ["Ga", 0.9998, 0.8333, 0.5372], ["Ga", 0.9994, 0.3343, 0.5376], ["N", 0.0, 0.5, 0.5242], ["N", 0.1667, 0.8333, 0.5242], ["N", 0.0, 0.0, 0.5242], ["N", 0.1667, 0.3333, 0.5242], ["N", 0.3333, 0.6667, 0.5242], ["N", 0.3333, 0.1667, 0.5242], ["N", 0.5, 0.5, 0.5242], ["N", 0.6667, 0.8333, 0.5242], ["N", 0.5, 0.0, 0.5242], ["N", 0.6667, 0.3333, 0.5242], ["N", 0.8333, 0.6667, 0.5242], ["N", 0.8333, 0.1667, 0.5242], ["Ga", 0.0, 0.5, 0.4829], ["Ga", 0.1667, 0.8333, 0.4829], ["Ga", 0.0, 0.0, 0.4829], ["Ga", 0.1667, 0.3333, 0.4829], ["Ga", 0.3333, 0.6667, 0.4829], ["Ga", 0.3333, 0.1667, 0.4829], ["Ga", 0.5, 0.5, 0.4829], ["Ga", 0.6667, 0.8333, 0.4829], ["Ga", 0.5, 0.0, 0.4829], ["Ga", 0.6667, 0.3333, 0.4829], ["Ga", 0.8333, 0.6667, 0.4829], ["Ga", 0.8333, 0.1667, 0.4829], ["N", 0.1667, 0.6667, 0.4693], ["N", 0.3333, 1.0, 0.4693], ["N", 0.1667, 0.1667, 0.4693], ["N", 0.3333, 0.5, 0.4693], ["N", 0.5, 0.8333, 0.4693], ["N", 0.5, 0.3333, 0.4693], ["N", 0.6667, 0.6667, 0.4693], ["N", 0.8333, 1.0, 0.4693], ["N", 0.6667, 0.1667, 0.4693], ["N", 0.8333, 0.5, 0.4693], ["N", 0.0, 0.8333, 0.4693], ["N", 1.0, 0.3333, 0.4693], ["Ga", 0.1667, 0.6667, 0.428], ["Ga", 0.3333, 1.0, 0.428], ["Ga", 0.1667, 0.1667, 0.428], ["Ga", 0.3333, 0.5, 0.428], ["Ga", 0.5, 0.8333, 0.428], ["Ga", 0.5, 0.3333, 0.428], ["Ga", 0.6667, 0.6667, 0.428], ["Ga", 0.8333, 1.0, 0.428], ["Ga", 0.6667, 0.1667, 0.428], ["Ga", 0.8333, 0.5, 0.428], ["Ga", 0.0, 0.8333, 0.428], ["Ga", 1.0, 0.3333, 0.428], ["N", 0.0, 0.5, 0.4145], ["N", 0.1667, 0.8333, 0.4145], ["N", 0.0, 0.0, 0.4145], ["N", 0.1667, 0.3333, 0.4145], ["N", 0.3333, 0.6667, 0.4145], ["N", 0.3333, 0.1667, 0.4145], ["N", 0.5, 0.5, 0.4145], ["N", 0.6667, 0.8333, 0.4145], ["N", 0.5, 0.0, 0.4145], ["N", 0.6667, 0.3333, 0.4145], ["N", 0.8333, 0.6667, 0.4145], ["N", 0.8333, 0.1667, 0.4145], ["Ga", 0.0, 0.5, 0.3732], ["Ga", 0.1667, 0.8333, 0.3732], ["Ga", 0.0, 0.0, 0.3732], ["Ga", 0.1667, 0.3333, 0.3732], ["Ga", 0.3333, 0.6667, 0.3732], ["Ga", 0.3333, 0.1667, 0.3732], ["Ga", 0.5, 0.5, 0.3732], ["Ga", 0.6667, 0.8333, 0.3732], ["Ga", 0.5, 0.0, 0.3732], ["Ga", 0.6667, 0.3333, 0.3732], ["Ga", 0.8333, 0.6667, 0.3732], ["Ga", 0.8333, 0.1667, 0.3732], ["N", 0.1667, 0.6667, 0.3596], ["N", 0.3333, 1.0, 0.3596], ["N", 0.1667, 0.1667, 0.3596], ["N", 0.3333, 0.5, 0.3596], ["N", 0.5, 0.8333, 0.3596], ["N", 0.5, 0.3333, 0.3596], ["N", 0.6667, 0.6667, 0.3596], ["N", 0.8333, 1.0, 0.3596], ["N", 0.6667, 0.1667, 0.3596], ["N", 0.8333, 0.5, 0.3596], ["N", 0.0, 0.8333, 0.3596], ["N", 1.0, 0.3333, 0.3596], ["H", 0.3333, 1.0, 0.3381], ["H", 0.1667, 0.1667, 0.3381], ["H", 0.3333, 0.5, 0.3381], ["H", 0.5, 0.8333, 0.3381], ["H", 0.6667, 0.6667, 0.3381], ["H", 0.6667, 0.1667, 0.3381], ["H", 0.8333, 0.5, 0.3381], ["H", 0.0, 0.8333, 0.3381], ["H", 1.0, 0.3333, 0.3381], ["Ga", 0.9978, 0.4941, 0.002], ["Ga", 0.1679, 0.8278, 0.0035], ["Ga", 0.9999, 0.9968, 0.0], ["Ga", 0.1687, 0.3283, 0.0005], ["Ga", 0.329, 0.6573, 0.9994], ["Ga", 0.3321, 0.1591, 0.0014], ["Ga", 0.4992, 0.497, 0.9987], ["Ga", 0.6699, 0.8282, 0.9986], ["Ga", 0.4994, 0.9916, 0.0001], ["Ga", 0.6604, 0.325, 0.0029], ["Ga", 0.8291, 0.6561, 0.9987], ["Ga", 0.8367, 0.1637, 0.9993], ["N", 0.1654, 0.6597, 0.0148], ["N", 0.3355, 0.9943, 0.0151], ["N", 0.1667, 0.161, 0.0143], ["N", 0.334, 0.4956, 0.0137], ["N", 0.4994, 0.8242, 0.0121], ["N", 0.4955, 0.3299, 0.0138], ["N", 0.6666, 0.6604, 0.0132], ["N", 0.8331, 0.9959, 0.0133], ["N", 0.6677, 0.1601, 0.0135], ["N", 0.8297, 0.4928, 0.0141], ["N", 0.9954, 0.8256, 0.0126], ["N", 0.0023, 0.3304, 0.0139], ["Ga", 0.1672, 0.6654, 0.0555], ["Ga", 0.3344, 1.0, 0.0556], ["Ga", 0.1666, 0.166, 0.0551], ["Ga", 0.3338, 0.4996, 0.0546], ["Ga", 0.5001, 0.8318, 0.054], ["Ga", 0.499, 0.3338, 0.055], ["Ga", 0.6667, 0.6659, 0.0543], ["Ga", 0.8332, 0.9994, 0.0544], ["Ga", 0.6673, 0.1653, 0.0548], ["Ga", 0.8331, 0.5, 0.0552], ["Ga", 0.9984, 0.8321, 0.0545], ["Ga", 0.0005, 0.3327, 0.0549], ["N", 0.0, 0.5, 0.0684], ["N", 0.1667, 0.8333, 0.0684], ["N", 0.0, 0.0, 0.0684], ["N", 0.1667, 0.3333, 0.0684], ["N", 0.3333, 0.6667, 0.0684], ["N", 0.3333, 0.1667, 0.0684], ["N", 0.5, 0.5, 0.0684], ["N", 0.6667, 0.8333, 0.0684], ["N", 0.5, 0.0, 0.0684], ["N", 0.6667, 0.3333, 0.0684], ["N", 0.8333, 0.6667, 0.0684], ["N", 0.8333, 0.1667, 0.0684], ["Ga", 0.0, 0.5, 0.1097], ["Ga", 0.1667, 0.8333, 0.1097], ["Ga", 0.0, 0.0, 0.1097], ["Ga", 0.1667, 0.3333, 0.1097], ["Ga", 0.3333, 0.6667, 0.1097], ["Ga", 0.3333, 0.1667, 0.1097], ["Ga", 0.5, 0.5, 0.1097], ["Ga", 0.6667, 0.8333, 0.1097], ["Ga", 0.5, 0.0, 0.1097], ["Ga", 0.6667, 0.3333, 0.1097], ["Ga", 0.8333, 0.6667, 0.1097], ["Ga", 0.8333, 0.1667, 0.1097], ["N", 0.1667, 0.6667, 0.1232], ["N", 0.3333, 1.0, 0.1232], ["N", 0.1667, 0.1667, 0.1232], ["N", 0.3333, 0.5, 0.1232], ["N", 0.5, 0.8333, 0.1232], ["N", 0.5, 0.3333, 0.1232], ["N", 0.6667, 0.6667, 0.1232], ["N", 0.8333, 1.0, 0.1232], ["N", 0.6667, 0.1667, 0.1232], ["N", 0.8333, 0.5, 0.1232], ["N", 0.0, 0.8333, 0.1232], ["N", 1.0, 0.3333, 0.1232], ["Ga", 0.1667, 0.6667, 0.1646], ["Ga", 0.3333, 1.0, 0.1646], ["Ga", 0.1667, 0.1667, 0.1646], ["Ga", 0.3333, 0.5, 0.1646], ["Ga", 0.5, 0.8333, 0.1646], ["Ga", 0.5, 0.3333, 0.1646], ["Ga", 0.6667, 0.6667, 0.1646], ["Ga", 0.8333, 1.0, 0.1646], ["Ga", 0.6667, 0.1667, 0.1646], ["Ga", 0.8333, 0.5, 0.1646], ["Ga", 0.0, 0.8333, 0.1646], ["Ga", 1.0, 0.3333, 0.1646], ["N", 0.0, 0.5, 0.1781], ["N", 0.1667, 0.8333, 0.1781], ["N", 0.0, 0.0, 0.1781], ["N", 0.1667, 0.3333, 0.1781], ["N", 0.3333, 0.6667, 0.1781], ["N", 0.3333, 0.1667, 0.1781], ["N", 0.5, 0.5, 0.1781], ["N", 0.6667, 0.8333, 0.1781], ["N", 0.5, 0.0, 0.1781], ["N", 0.6667, 0.3333, 0.1781], ["N", 0.8333, 0.6667, 0.1781], ["N", 0.8333, 0.1667, 0.1781], ["Ga", 0.0, 0.5, 0.2194], ["Ga", 0.1667, 0.8333, 0.2194], ["Ga", 0.0, 0.0, 0.2194], ["Ga", 0.1667, 0.3333, 0.2194], ["Ga", 0.3333, 0.6667, 0.2194], ["Ga", 0.3333, 0.1667, 0.2194], ["Ga", 0.5, 0.5, 0.2194], ["Ga", 0.6667, 0.8333, 0.2194], ["Ga", 0.5, 0.0, 0.2194], ["Ga", 0.6667, 0.3333, 0.2194], ["Ga", 0.8333, 0.6667, 0.2194], ["Ga", 0.8333, 0.1667, 0.2194], ["N", 0.1667, 0.6667, 0.2329], ["N", 0.3333, 1.0, 0.2329], ["N", 0.1667, 0.1667, 0.2329], ["N", 0.3333, 0.5, 0.2329], ["N", 0.5, 0.8333, 0.2329], ["N", 0.5, 0.3333, 0.2329], ["N", 0.6667, 0.6667, 0.2329], ["N", 0.8333, 1.0, 0.2329], ["N", 0.6667, 0.1667, 0.2329], ["N", 0.8333, 0.5, 0.2329], ["N", 0.0, 0.8333, 0.2329], ["N", 1.0, 0.3333, 0.2329], ["H", 0.3333, 1.0, 0.2545], ["H", 0.1667, 0.1667, 0.2545], ["H", 0.3333, 0.5, 0.2545], ["H", 0.5, 0.8333, 0.2545], ["H", 0.6667, 0.6667, 0.2545], ["H", 0.6667, 0.1667, 0.2545], ["H", 0.8333, 0.5, 0.2545], ["H", 0.0, 0.8333, 0.2545], ["H", 1.0, 0.3333, 0.2545], ["O", 0.8353, 0.7878, 0.903], ["Hf", 0.679, 0.6763, 0.9352], ["Y", 0.6486, 0.1649, 0.6556], ["O", 0.9244, 0.7954, 0.7409], ["Hf", 0.2656, 0.1714, 0.8843], ["O", 0.3722, 0.8026, 0.8535], ["O", 0.33, 0.2379, 0.6955], ["O", 0.3777, 0.6358, 0.738], ["O", 0.4266, 0.0288, 0.6899], ["O", 0.8267, 0.6711, 0.63], ["O", 0.1338, 0.0561, 0.7507], ["O", 0.5699, 0.4613, 0.824], ["O", 0.4988, 0.5191, 0.9596], ["Hf", 0.5273, 0.0506, 0.7758], ["Hf", 0.2231, 0.8436, 0.8445], ["O", 0.2138, 0.4461, 0.8472], ["Hf", 0.9701, 0.813, 0.6569], ["O", 0.6246, 0.0169, 0.8076], ["Hf", 0.1954, 0.9523, 0.7815], ["Y", 0.4501, 0.1842, 0.8277], ["O", 0.9247, 0.3209, 0.8648], ["Hf", 0.8015, 0.4409, 0.9379], ["O", 0.3025, 0.0418, 0.8582], ["O", 0.0342, 0.0193, 0.9613], ["O", 0.6284, 0.3143, 0.6873], ["O", 0.0447, 0.2134, 0.7899], ["O", 0.0876, 0.0538, 0.9095], ["Hf", 0.6335, 0.4341, 0.8661], ["O", 0.1945, 0.3033, 0.7322], ["O", 0.973, 0.5276, 0.9099], ["Hf", 0.9006, 0.7353, 0.8185], ["Hf", 0.7431, 0.1496, 0.8832], ["Hf", 0.5454, 0.7242, 0.7627], ["O", 0.7035, 0.2461, 0.9169], ["O", 0.3511, 0.6807, 0.6302], ["O", 0.8795, 0.1807, 0.9617], ["O", 0.3198, 0.1449, 0.6338], ["O", 0.337, 0.9685, 0.7508], ["O", 0.8078, 0.83, 0.8406], ["Hf", 0.459, 0.7648, 0.8862], ["Hf", 0.7724, 0.7135, 0.7124], ["Hf", 0.186, 0.5645, 0.6536], ["O", 0.6851, 0.868, 0.6333], ["O", 0.7989, 0.6103, 0.9589], ["O", 0.7976, 0.0432, 0.8515], ["Hf", 0.4919, 0.2, 0.7154], ["Y", 0.0041, 0.2265, 0.8332], ["Hf", 0.1174, 0.1212, 0.7082], ["O", 0.4127, 0.335, 0.8601], ["O", 0.2678, 0.639, 0.9061], ["O", 0.5929, 0.5869, 0.6891], ["O", 0.2339, 0.735, 0.6782], ["O", 0.7858, 0.5929, 0.7903], ["O", 0.5338, 0.6859, 0.856], ["O", 0.4663, 0.3173, 0.7452], ["O", 0.5056, 0.9941, 0.9612], ["Y", 0.2864, 0.3149, 0.6531], ["Y", 0.6851, 0.4944, 0.6572], ["O", 0.2849, 0.6216, 0.9609], ["O", 0.1869, 0.3221, 0.9619], ["Hf", 0.9434, 0.6828, 0.8875], ["O", 0.1367, 0.9621, 0.682], ["O", 0.1037, 0.7738, 0.809], ["O", 0.0908, 0.1321, 0.8591], ["O", 0.4686, 0.0, 0.6324], ["Y", 0.524, 0.7066, 0.6601], ["O", 0.0296, 0.8474, 0.8604], ["Hf", 0.705, 0.0124, 0.7194], ["Y", 0.3591, 0.8158, 0.7164], ["Hf", 0.6531, 0.867, 0.8245], ["Hf", 0.9056, 0.941, 0.7603], ["O", 0.1059, 0.7968, 0.9155], ["O", 0.6075, 0.5867, 0.7481], ["O", 0.9798, 0.9743, 0.6308], ["O", 0.2749, 0.1441, 0.798], ["O", 0.0146, 0.5224, 0.6331], ["O", 0.1127, 0.3697, 0.9135], ["Hf", 0.4129, 0.5156, 0.8301], ["Y", 0.4029, 0.4654, 0.718], ["O", 0.138, 0.8329, 0.6316], ["O", 0.8235, 0.1621, 0.6298], ["O", 0.499, 0.4955, 0.6339], ["O", 0.7044, 0.819, 0.961], ["O", 0.6327, 0.2607, 0.8608], ["O", 0.1697, 0.3841, 0.6295], ["Hf", 0.1707, 0.9768, 0.9395], ["O", 0.9816, 0.5071, 0.9625], ["O", 0.9193, 0.0786, 0.7294], ["O", 0.8702, 0.6504, 0.6847], ["O", 0.9988, 0.9173, 0.7954], ["O", 0.4828, 0.6901, 0.8044], ["O", 0.8442, 0.8731, 0.6815], ["O", 0.5817, 0.2532, 0.7886], ["O", 0.7161, 0.8409, 0.7344], ["Hf", 0.8685, 0.0418, 0.6543], ["O", 0.5069, 0.6432, 0.9132], ["O", 0.3437, 0.0743, 0.9125], ["O", 0.0603, 0.1752, 0.6731], ["O", 0.0928, 0.6512, 0.864], ["O", 0.5762, 0.9653, 0.8941], ["O", 0.3109, 0.5073, 0.678], ["Hf", 0.5925, 0.4427, 0.7801], ["O", 0.7358, 0.8594, 0.7877], ["Hf", 0.1449, 0.6569, 0.9391], ["Hf", 0.1016, 0.483, 0.8792], ["Hf", 0.3251, 0.4747, 0.9334], ["O", 0.5417, 0.9015, 0.7529], ["O", 0.6735, 0.3342, 0.6296], ["Hf", 0.2168, 0.2533, 0.7717], ["O", 0.3373, 0.328, 0.9127], ["O", 0.7189, 0.5118, 0.9062], ["O", 0.8188, 0.5827, 0.8525], ["O", 0.5497, 0.8569, 0.6952], ["O", 0.8704, 0.09, 0.9033], ["O", 0.3831, 0.4296, 0.7891], ["O", 0.3393, 0.1252, 0.9633], ["Hf", 0.0144, 0.1781, 0.9364], ["Hf", 0.9163, 0.9597, 0.8754], ["O", 0.6266, 0.1426, 0.7356], ["Hf", 0.5094, 0.1385, 0.9392], ["Hf", 0.2966, 0.9734, 0.656], ["O", 0.7734, 0.1086, 0.6831], ["O", 0.3614, 0.9716, 0.8067], ["O", 0.1738, 0.8202, 0.9646], ["O", 0.639, 0.3123, 0.9635]]}, "structure_after_r2scan": {"lattice_angstrom": [[9.567, 5.524, 0.0], [-9.567, 5.524, 0.0], [0.0, 0.0, 47.349]], "sites_fractional": [["Ga", 0.9975, 0.5024, 0.5944], ["Ga", 0.1597, 0.8309, 0.5919], ["Ga", 0.9989, 0.0004, 0.5917], ["Ga", 0.1631, 0.3429, 0.5918], ["Ga", 0.3366, 0.6706, 0.5906], ["Ga", 0.3317, 0.1639, 0.5942], ["Ga", 0.4988, 0.5016, 0.5939], ["Ga", 0.6704, 0.8415, 0.594], ["Ga", 0.4942, 0.9992, 0.5931], ["Ga", 0.666, 0.3349, 0.5915], ["Ga", 0.8305, 0.6687, 0.5912], ["Ga", 0.8306, 0.1692, 0.591], ["N", 0.1663, 0.668, 0.5792], ["N", 0.3279, 0.9983, 0.5792], ["N", 0.1669, 0.1719, 0.5807], ["N", 0.3355, 0.5032, 0.5783], ["N", 0.5033, 0.8389, 0.5792], ["N", 0.4962, 0.3331, 0.5798], ["N", 0.6631, 0.6701, 0.5797], ["N", 0.8345, 0.0035, 0.5784], ["N", 0.661, 0.1651, 0.5788], ["N", 0.8333, 0.5027, 0.5789], ["N", 0.9974, 0.8345, 0.578], ["N", 0.9955, 0.3372, 0.5785], ["Ga", 0.1661, 0.6665, 0.538], ["Ga", 0.3329, 0.0, 0.538], ["Ga", 0.1672, 0.1677, 0.5385], ["Ga", 0.3344, 0.5004, 0.5376], ["Ga", 0.5013, 0.8347, 0.538], ["Ga", 0.4991, 0.3334, 0.5383], ["Ga", 0.6655, 0.6672, 0.5383], ["Ga", 0.8332, 1.0, 0.5376], ["Ga", 0.6655, 0.1661, 0.5377], ["Ga", 0.8341, 0.5004, 0.5378], ["Ga", 0.9998, 0.8334, 0.5372], ["Ga", 0.9995, 0.3343, 0.5377], ["N", 0.0, 0.5, 0.5242], ["N", 0.1667, 0.8333, 0.5242], ["N", 0.0, 0.0, 0.5242], ["N", 0.1667, 0.3333, 0.5242], ["N", 0.3333, 0.6667, 0.5242], ["N", 0.3333, 0.1667, 0.5242], ["N", 0.5, 0.5, 0.5242], ["N", 0.6667, 0.8333, 0.5242], ["N", 0.5, 0.0, 0.5242], ["N", 0.6667, 0.3333, 0.5242], ["N", 0.8333, 0.6667, 0.5242], ["N", 0.8333, 0.1667, 0.5242], ["Ga", 0.0, 0.5, 0.4829], ["Ga", 0.1667, 0.8333, 0.4829], ["Ga", 0.0, 0.0, 0.4829], ["Ga", 0.1667, 0.3333, 0.4829], ["Ga", 0.3333, 0.6667, 0.4829], ["Ga", 0.3333, 0.1667, 0.4829], ["Ga", 0.5, 0.5, 0.4829], ["Ga", 0.6667, 0.8333, 0.4829], ["Ga", 0.5, 0.0, 0.4829], ["Ga", 0.6667, 0.3333, 0.4829], ["Ga", 0.8333, 0.6667, 0.4829], ["Ga", 0.8333, 0.1667, 0.4829], ["N", 0.1667, 0.6667, 0.4693], ["N", 0.3333, 1.0, 0.4693], ["N", 0.1667, 0.1667, 0.4693], ["N", 0.3333, 0.5, 0.4693], ["N", 0.5, 0.8333, 0.4693], ["N", 0.5, 0.3333, 0.4693], ["N", 0.6667, 0.6667, 0.4693], ["N", 0.8333, 1.0, 0.4693], ["N", 0.6667, 0.1667, 0.4693], ["N", 0.8333, 0.5, 0.4693], ["N", 0.0, 0.8333, 0.4693], ["N", 1.0, 0.3333, 0.4693], ["Ga", 0.1667, 0.6667, 0.428], ["Ga", 0.3333, 1.0, 0.428], ["Ga", 0.1667, 0.1667, 0.428], ["Ga", 0.3333, 0.5, 0.428], ["Ga", 0.5, 0.8333, 0.428], ["Ga", 0.5, 0.3333, 0.428], ["Ga", 0.6667, 0.6667, 0.428], ["Ga", 0.8333, 1.0, 0.428], ["Ga", 0.6667, 0.1667, 0.428], ["Ga", 0.8333, 0.5, 0.428], ["Ga", 0.0, 0.8333, 0.428], ["Ga", 1.0, 0.3333, 0.428], ["N", 0.0, 0.5, 0.4145], ["N", 0.1667, 0.8333, 0.4145], ["N", 0.0, 0.0, 0.4145], ["N", 0.1667, 0.3333, 0.4145], ["N", 0.3333, 0.6667, 0.4145], ["N", 0.3333, 0.1667, 0.4145], ["N", 0.5, 0.5, 0.4145], ["N", 0.6667, 0.8333, 0.4145], ["N", 0.5, 0.0, 0.4145], ["N", 0.6667, 0.3333, 0.4145], ["N", 0.8333, 0.6667, 0.4145], ["N", 0.8333, 0.1667, 0.4145], ["Ga", 0.0, 0.5, 0.3732], ["Ga", 0.1667, 0.8333, 0.3732], ["Ga", 0.0, 0.0, 0.3732], ["Ga", 0.1667, 0.3333, 0.3732], ["Ga", 0.3333, 0.6667, 0.3732], ["Ga", 0.3333, 0.1667, 0.3732], ["Ga", 0.5, 0.5, 0.3732], ["Ga", 0.6667, 0.8333, 0.3732], ["Ga", 0.5, 0.0, 0.3732], ["Ga", 0.6667, 0.3333, 0.3732], ["Ga", 0.8333, 0.6667, 0.3732], ["Ga", 0.8333, 0.1667, 0.3732], ["N", 0.1667, 0.6667, 0.3596], ["N", 0.3333, 1.0, 0.3596], ["N", 0.1667, 0.1667, 0.3596], ["N", 0.3333, 0.5, 0.3596], ["N", 0.5, 0.8333, 0.3596], ["N", 0.5, 0.3333, 0.3596], ["N", 0.6667, 0.6667, 0.3596], ["N", 0.8333, 1.0, 0.3596], ["N", 0.6667, 0.1667, 0.3596], ["N", 0.8333, 0.5, 0.3596], ["N", 0.0, 0.8333, 0.3596], ["N", 1.0, 0.3333, 0.3596], ["H", 0.3333, 1.0, 0.3381], ["H", 0.1667, 0.1667, 0.3381], ["H", 0.3333, 0.5, 0.3381], ["H", 0.5, 0.8333, 0.3381], ["H", 0.6667, 0.6667, 0.3381], ["H", 0.6667, 0.1667, 0.3381], ["H", 0.8333, 0.5, 0.3381], ["H", 0.0, 0.8333, 0.3381], ["H", 1.0, 0.3333, 0.3381], ["Ga", 0.9999, 0.4975, 0.0017], ["Ga", 0.1706, 0.8316, 0.0032], ["Ga", 0.0019, 0.9999, 0.9998], ["Ga", 0.1717, 0.3317, 0.0003], ["Ga", 0.331, 0.6604, 0.9989], ["Ga", 0.3342, 0.1627, 0.0014], ["Ga", 0.502, 0.5009, 0.9988], ["Ga", 0.6723, 0.8322, 0.9986], ["Ga", 0.5016, 0.9956, 0.9995], ["Ga", 0.6629, 0.3288, 0.0028], ["Ga", 0.8312, 0.6598, 0.9987], ["Ga", 0.8393, 0.167, 0.9989], ["N", 0.1675, 0.6629, 0.0144], ["N", 0.3379, 0.9978, 0.015], ["N", 0.1685, 0.1641, 0.0142], ["N", 0.3363, 0.4991, 0.0135], ["N", 0.5012, 0.8279, 0.0118], ["N", 0.498, 0.3333, 0.0138], ["N", 0.6692, 0.6644, 0.0132], ["N", 0.8358, 0.9996, 0.0132], ["N", 0.67, 0.1634, 0.0132], ["N", 0.832, 0.4963, 0.0141], ["N", 0.9981, 0.829, 0.0125], ["N", 0.0049, 0.3337, 0.0136], ["Ga", 0.1673, 0.6658, 0.0553], ["Ga", 0.3347, 0.0003, 0.0555], ["Ga", 0.1668, 0.1665, 0.055], ["Ga", 0.334, 0.5001, 0.0545], ["Ga", 0.5002, 0.8323, 0.0539], ["Ga", 0.4992, 0.3341, 0.055], ["Ga", 0.6669, 0.6663, 0.0543], ["Ga", 0.8335, 0.0, 0.0544], ["Ga", 0.6674, 0.1656, 0.0546], ["Ga", 0.8334, 0.5004, 0.0552], ["Ga", 0.9987, 0.8327, 0.0544], ["Ga", 0.0007, 0.3331, 0.0547], ["N", 0.0, 0.5, 0.0684], ["N", 0.1667, 0.8333, 0.0684], ["N", 0.0, 0.0, 0.0684], ["N", 0.1667, 0.3333, 0.0684], ["N", 0.3333, 0.6667, 0.0684], ["N", 0.3333, 0.1667, 0.0684], ["N", 0.5, 0.5, 0.0684], ["N", 0.6667, 0.8333, 0.0684], ["N", 0.5, 0.0, 0.0684], ["N", 0.6667, 0.3333, 0.0684], ["N", 0.8333, 0.6667, 0.0684], ["N", 0.8333, 0.1667, 0.0684], ["Ga", 0.0, 0.5, 0.1097], ["Ga", 0.1667, 0.8333, 0.1097], ["Ga", 0.0, 0.0, 0.1097], ["Ga", 0.1667, 0.3333, 0.1097], ["Ga", 0.3333, 0.6667, 0.1097], ["Ga", 0.3333, 0.1667, 0.1097], ["Ga", 0.5, 0.5, 0.1097], ["Ga", 0.6667, 0.8333, 0.1097], ["Ga", 0.5, 0.0, 0.1097], ["Ga", 0.6667, 0.3333, 0.1097], ["Ga", 0.8333, 0.6667, 0.1097], ["Ga", 0.8333, 0.1667, 0.1097], ["N", 0.1667, 0.6667, 0.1232], ["N", 0.3333, 1.0, 0.1232], ["N", 0.1667, 0.1667, 0.1232], ["N", 0.3333, 0.5, 0.1232], ["N", 0.5, 0.8333, 0.1232], ["N", 0.5, 0.3333, 0.1232], ["N", 0.6667, 0.6667, 0.1232], ["N", 0.8333, 1.0, 0.1232], ["N", 0.6667, 0.1667, 0.1232], ["N", 0.8333, 0.5, 0.1232], ["N", 0.0, 0.8333, 0.1232], ["N", 1.0, 0.3333, 0.1232], ["Ga", 0.1667, 0.6667, 0.1646], ["Ga", 0.3333, 1.0, 0.1646], ["Ga", 0.1667, 0.1667, 0.1646], ["Ga", 0.3333, 0.5, 0.1646], ["Ga", 0.5, 0.8333, 0.1646], ["Ga", 0.5, 0.3333, 0.1646], ["Ga", 0.6667, 0.6667, 0.1646], ["Ga", 0.8333, 1.0, 0.1646], ["Ga", 0.6667, 0.1667, 0.1646], ["Ga", 0.8333, 0.5, 0.1646], ["Ga", 0.0, 0.8333, 0.1646], ["Ga", 1.0, 0.3333, 0.1646], ["N", 0.0, 0.5, 0.1781], ["N", 0.1667, 0.8333, 0.1781], ["N", 0.0, 0.0, 0.1781], ["N", 0.1667, 0.3333, 0.1781], ["N", 0.3333, 0.6667, 0.1781], ["N", 0.3333, 0.1667, 0.1781], ["N", 0.5, 0.5, 0.1781], ["N", 0.6667, 0.8333, 0.1781], ["N", 0.5, 0.0, 0.1781], ["N", 0.6667, 0.3333, 0.1781], ["N", 0.8333, 0.6667, 0.1781], ["N", 0.8333, 0.1667, 0.1781], ["Ga", 0.0, 0.5, 0.2194], ["Ga", 0.1667, 0.8333, 0.2194], ["Ga", 0.0, 0.0, 0.2194], ["Ga", 0.1667, 0.3333, 0.2194], ["Ga", 0.3333, 0.6667, 0.2194], ["Ga", 0.3333, 0.1667, 0.2194], ["Ga", 0.5, 0.5, 0.2194], ["Ga", 0.6667, 0.8333, 0.2194], ["Ga", 0.5, 0.0, 0.2194], ["Ga", 0.6667, 0.3333, 0.2194], ["Ga", 0.8333, 0.6667, 0.2194], ["Ga", 0.8333, 0.1667, 0.2194], ["N", 0.1667, 0.6667, 0.2329], ["N", 0.3333, 1.0, 0.2329], ["N", 0.1667, 0.1667, 0.2329], ["N", 0.3333, 0.5, 0.2329], ["N", 0.5, 0.8333, 0.2329], ["N", 0.5, 0.3333, 0.2329], ["N", 0.6667, 0.6667, 0.2329], ["N", 0.8333, 1.0, 0.2329], ["N", 0.6667, 0.1667, 0.2329], ["N", 0.8333, 0.5, 0.2329], ["N", 0.0, 0.8333, 0.2329], ["N", 1.0, 0.3333, 0.2329], ["H", 0.3333, 1.0, 0.2545], ["H", 0.1667, 0.1667, 0.2545], ["H", 0.3333, 0.5, 0.2545], ["H", 0.5, 0.8333, 0.2545], ["H", 0.6667, 0.6667, 0.2545], ["H", 0.6667, 0.1667, 0.2545], ["H", 0.8333, 0.5, 0.2545], ["H", 0.0, 0.8333, 0.2545], ["H", 1.0, 0.3333, 0.2545], ["O", 0.8385, 0.7985, 0.9029], ["Hf", 0.6856, 0.6859, 0.9352], ["Y", 0.6471, 0.1676, 0.6563], ["O", 0.9285, 0.8042, 0.7401], ["Hf", 0.2688, 0.1819, 0.8838], ["O", 0.3747, 0.8086, 0.8533], ["O", 0.3328, 0.2439, 0.6956], ["O", 0.3831, 0.647, 0.737], ["O", 0.4321, 0.0384, 0.69], ["O", 0.8288, 0.674, 0.6299], ["O", 0.1365, 0.0637, 0.7507], ["O", 0.5698, 0.4723, 0.8232], ["O", 0.5047, 0.5259, 0.9598], ["Hf", 0.5317, 0.061, 0.7765], ["Hf", 0.2279, 0.8539, 0.8448], ["O", 0.2081, 0.4547, 0.8459], ["Hf", 0.97, 0.8183, 0.6569], ["O", 0.632, 0.0277, 0.8074], ["Hf", 0.1997, 0.9628, 0.7819], ["Y", 0.4531, 0.2004, 0.8278], ["O", 0.9244, 0.3277, 0.8655], ["Hf", 0.805, 0.4484, 0.9377], ["O", 0.3052, 0.0535, 0.8582], ["O", 0.0376, 0.0246, 0.9611], ["O", 0.6321, 0.3215, 0.6877], ["O", 0.0454, 0.2205, 0.7895], ["O", 0.0959, 0.0666, 0.9095], ["Hf", 0.6251, 0.455, 0.8668], ["O", 0.1966, 0.3097, 0.7318], ["O", 0.9768, 0.5335, 0.9098], ["Hf", 0.9049, 0.742, 0.8187], ["Hf", 0.7517, 0.1545, 0.8848], ["Hf", 0.5484, 0.7339, 0.7625], ["O", 0.7059, 0.2536, 0.9168], ["O", 0.3534, 0.6815, 0.6297], ["O", 0.8849, 0.1878, 0.9614], ["O", 0.3194, 0.144, 0.6339], ["O", 0.3412, 0.9803, 0.7509], ["O", 0.8102, 0.8379, 0.8399], ["Hf", 0.4609, 0.7691, 0.8859], ["Hf", 0.773, 0.7193, 0.7124], ["Hf", 0.1904, 0.5676, 0.6533], ["O", 0.6856, 0.8683, 0.6331], ["O", 0.8047, 0.6196, 0.959], ["O", 0.8023, 0.051, 0.8517], ["Hf", 0.495, 0.2083, 0.7157], ["Y", 0.0051, 0.2369, 0.8328], ["Hf", 0.1208, 0.127, 0.7083], ["O", 0.3991, 0.3482, 0.8575], ["O", 0.2694, 0.6481, 0.9054], ["O", 0.5936, 0.5927, 0.689], ["O", 0.2488, 0.7531, 0.6761], ["O", 0.7911, 0.6014, 0.7901], ["O", 0.5316, 0.6856, 0.8559], ["O", 0.4709, 0.3285, 0.745], ["O", 0.5087, 0.0036, 0.9606], ["Y", 0.2896, 0.3157, 0.6532], ["Y", 0.6854, 0.4987, 0.6574], ["O", 0.2887, 0.6264, 0.9604], ["O", 0.1938, 0.3272, 0.9616], ["Hf", 0.9444, 0.6885, 0.8874], ["O", 0.1383, 0.9644, 0.6819], ["O", 0.1088, 0.7831, 0.8094], ["O", 0.0923, 0.1406, 0.8587], ["O", 0.4696, 0.0006, 0.6324], ["Y", 0.5257, 0.7141, 0.6607], ["O", 0.0311, 0.8553, 0.8605], ["Hf", 0.7099, 0.0236, 0.7199], ["Y", 0.3643, 0.8266, 0.7168], ["Hf", 0.6557, 0.8745, 0.8242], ["Hf", 0.9083, 0.9473, 0.7601], ["O", 0.1062, 0.8024, 0.9155], ["O", 0.611, 0.5967, 0.7481], ["O", 0.9797, 0.9794, 0.6307], ["O", 0.2766, 0.1544, 0.7979], ["O", 0.0203, 0.5248, 0.6327], ["O", 0.1256, 0.3747, 0.9121], ["Hf", 0.4079, 0.5207, 0.8293], ["Y", 0.4046, 0.4726, 0.7181], ["O", 0.1355, 0.8349, 0.6313], ["O", 0.8199, 0.1612, 0.6297], ["O", 0.4995, 0.4967, 0.6337], ["O", 0.7081, 0.8274, 0.961], ["O", 0.6232, 0.2843, 0.8617], ["O", 0.1729, 0.3867, 0.6295], ["Hf", 0.1751, 0.9832, 0.939], ["O", 0.9854, 0.5134, 0.9624], ["O", 0.923, 0.0861, 0.7291], ["O", 0.8707, 0.656, 0.6848], ["O", 0.0004, 0.922, 0.795], ["O", 0.4858, 0.7011, 0.804], ["O", 0.8417, 0.8766, 0.6812], ["O", 0.5847, 0.2639, 0.7885], ["O", 0.7184, 0.8494, 0.7341], ["Hf", 0.8692, 0.046, 0.6547], ["O", 0.5119, 0.65, 0.9131], ["O", 0.3467, 0.0799, 0.9123], ["O", 0.0625, 0.1773, 0.673], ["O", 0.0932, 0.6593, 0.8636], ["O", 0.583, 0.969, 0.8928], ["O", 0.3121, 0.5121, 0.678], ["Hf", 0.5966, 0.4533, 0.7802], ["O", 0.7381, 0.8693, 0.7874], ["Hf", 0.1491, 0.6634, 0.939], ["Hf", 0.1031, 0.4903, 0.8789], ["Hf", 0.334, 0.4795, 0.9331], ["O", 0.5437, 0.9109, 0.7528], ["O", 0.6725, 0.3362, 0.6299], ["Hf", 0.2177, 0.2621, 0.7716], ["O", 0.3617, 0.3415, 0.9121], ["O", 0.7244, 0.5236, 0.9067], ["O", 0.815, 0.5927, 0.8528], ["O", 0.5551, 0.8694, 0.695], ["O", 0.8764, 0.0981, 0.9038], ["O", 0.3829, 0.4407, 0.788], ["O", 0.3421, 0.1333, 0.9632], ["Hf", 0.0212, 0.1845, 0.9365], ["Hf", 0.9197, 0.9666, 0.8745], ["O", 0.631, 0.1532, 0.7359], ["Hf", 0.5117, 0.1491, 0.9393], ["Hf", 0.2968, 0.9656, 0.6567], ["O", 0.7781, 0.1177, 0.6835], ["O", 0.3667, 0.9842, 0.8071], ["O", 0.1811, 0.828, 0.9643], ["O", 0.6437, 0.3214, 0.9636]]}, "definitions": "The barrier for holes is the channel's valence edge less the insulator's, and that for electrons is the insulator's conduction edge less the channel's. By our own rule, the glass's valence edge passes over one filled level for every 20 anions, which in oxides usually puts it 0.2 to 0.7 eV under the highest, and with nitrogen can put it further. Its conduction edge passes over up to as many empty levels that are spread over fewer than ten atoms.", "run_times": ["r²SCAN and HSE06 on the channel's crystal (4 atoms): 11 s on 16 vCPUs (Intel Xeon).", "melt, quench and vibrations of the glass with PET-MAD, 6 runs (87 atoms): 1,227 to 1,283 s each on 4 vCPUs (AMD EPYC).", "r²SCAN relaxation of the glass in the DFT code, 6 runs (87 atoms): 89 to 566 s each on 16 vCPUs (AMD EPYC, Intel Xeon).", "levels of the glass in the DFT code, once with HSE06 and twice with dielectric-dependent PBE0, 6 runs (87 atoms): 328 to 394 s each on 16 vCPUs (AMD EPYC).", "melt and quench of the insulator on the channel with PET-MAD, 10 runs (293 atoms): 897 to 1,518 s each on 16 vCPUs (AMD EPYC, Intel Xeon).", "r²SCAN relaxation of the stack in the DFT code, 10 runs (383 atoms): 543 to 1,703 s each on 16 vCPUs (Intel Xeon)."]}